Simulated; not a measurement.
{"formula": "Ni3RhSe4", "space_group": "P-43m", "property": "optical response and colour of a metal", "method": {"name": "r²SCAN", "program": "dft", "known_error": "In our tests on 21 metals, its reflectance near 633 nm missed the measured one by 4 percentage points in the median, but by 19 to 28 in copper, TiN and AuAl₂, and in an earlier test by 38 in VN."}, "notes": ["The spectrum is that of independent particles, without local fields or spin–orbit coupling. The free electrons' damping isn't calculated, but taken as 0.1 eV. The transitions between bands are smeared by 0.1 eV, and their lifetimes, which would smooth peaks and dips, are left out.", "A reflectance is a flat surface's at normal incidence, and the colour is that of its mirror reflection in daylight. They and ε are means over polarisations. The film is free-standing and has that mean ε, and the sunlight is AM1.5G. The sphere is far smaller than the wavelength, and a value for a range is a mean over photon energy.", "The lowest plasmon is taken as the first energy at which ε₁ rises through zero with an ε₂ under 2, or under 5 if that zero is sharp. The strongest peak of energy loss can lie far higher."], "structure": {"cell": {"a": 5.254}, "sites": [["Ni", "3c", 0, 0.5, 0.5], ["Rh", "1b", 0.5, 0.5, 0.5], ["Se", "4e", 0.2315, 0.2315, 0.2315]], "relaxed_in": "r²SCAN", "starting_structure": "a calculated one from the Alexandria database"}, "values": {"unscreened_plasma_energy_of_free_electrons_eV": 2.6, "lowest_plasmon_eV": 3.44, "interband_onset_eV": null, "width_of_clear_window_above_plasmon_eV": 0.0, "reflectance_percent": {"450 nm": 49, "550 nm": 52, "633 nm": 59, "650 nm": 59}, "permittivity_at_633_nm": {"ε1": -6.3, "ε2": 12}, "interband_ε2": {"0.5 eV": 60, "0.75 eV": 54, "1 eV": 42, "1.25 eV": 28, "1.5 eV": 26, "2 eV": 12, "3 eV": 5.4, "5 eV": 6.2}, "plasmonic_quality_−ε1/ε2_at_633_nm": 0.51, "colour_CIELAB": {"L*": 78, "a*": 3, "b*": 4, "C*": 5}, "sunlight_absorbed_by_an_opaque_piece_percent": 41, "daylight_through_a_10_nm_film_percent": 38, "absorption_of_a_small_sphere_in_water_um2_per_um3": {"400 to 700 nm": 32, "700 to 1350 nm": 5.3}, "mean_interband_ε2_from_800_to_2500_nm": 41}, "ground_state": {"method": "r²SCAN", "program": "dft", "energy_above_hull_meV_per_atom": 103, "magnetic_order": "none"}, "notes_on_the_results": {"notes": ["The mean ε₁ first rises through zero at 0.34 eV, but with an ε₂ of 83 that is too damped to count as a plasmon. The lowest zero that is sharp, or has little loss, is the plasmon at 3.44 eV.", "Up to 8 eV, the mean ε₂ of the transitions between bands has local peaks of 6.4 at 4.1 eV and 7.2 at 6.3 eV. It is already over 1 at 0.3 eV, the lowest energy that is looked at, so no onset is given. It is over 1 at the plasmon, so no clear window, in which it would stay under 1, opens there.", "Between 0.5 and 5 eV, a small sphere of it in water absorbs with its most prominent peak at 3.28 eV, where its cross-section for each volume is 72 μm² per μm³ and ε is −1.4 + 3.7i. The sphere's plasmon needs ε₁ near −3.5 and a small ε₂."]}, "run_times": {"this_property": ["r²SCAN single point with independent-particle optics (8 atoms, 500 k-points, 131 bands, k·p interpolation between the k-points): 49 s on 4 vCPUs (AMD EPYC)."]}}